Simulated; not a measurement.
{"series": "Guests making the same hops into vacancies of amorphous Pd₈₀Si₂₀, in which only the guest changes", "guest": "Y", "host": "amorphous Pd₈₀Si₂₀", "what": "One Y atom on a site of Pd, hopping into a vacancy of that site's element beside it. A real glass needn't diffuse by vacancies, which can close up, above all when it's warm.", "method": "Plane-wave PAW DFT in our DFT code, in neutral cells at the host's own lattice, with a Gaussian smearing of 0.1 eV and no vibrational terms. r²SCAN relaxed the atoms to about 0.025 eV/Å, and ran climbing-image elastic bands to 0.06, at the one k-point (¼, ¼, ¼) and without the program's default test that a top has only one unstable direction. Its energies are single points with a search for lower electronic states, on a shifted 2×2×2 mesh, with a smooth cutoff centred on 510 eV, and are extrapolated to no smearing. PBEsol and RPBE have the same structures, scaled to the host's volume in that functional, with no relaxation or search of their own, so a very low barrier can come out negative. They start from r²SCAN's state, or for a foreign guest from V to Ni afresh, with a moment on it.", "search": "The learned potential PET-MAD-S 1.6 tried 24 random vacancies, each with up to three of its nearest like atoms. 17 stayed open at both ends of a hop with a barrier, and each took its easiest such hop. r²SCAN ran 12 of them for the host's own atom, and these are among those that it confirmed. So they aren't a fair sample of all its sites, and probably favour that atom over a guest. A guest starts from that atom's band. The potential also relaxed three bowed paths for it, and r²SCAN ran the lowest that went another way, if that was about as low. Other neighbours' hops, and the vacancy's way back round the guest, weren't tried.", "definitions": "The substitution energy is that of exchanging a host atom for the guest, with both elements as reservoirs. It and the binding count from any lower state to which the host relaxed once its atom was put back (host_settled_by_eV). A vacancy's formation energy is against its own element too. The binding is positive where the guest makes the vacancy cheaper to form. The barrier is the path's top over its start. The activation over the host's own atom is the guest's barrier, less that atom's on the same hop and less the binding. An element's reference is its crystal, relaxed in each functional: hexagonal close-packed Y (μB an atom: 0.7 in r²SCAN, though the real metal is no magnet); face-centred cubic Pd (μB an atom: 0.4 in r²SCAN, 0.2 in PBEsol, 0.4 in RPBE, though the real metal is no magnet). A rate is (kT/h) exp(−barrier/kT), with that prefactor assumed, for a guest that is already at the start. It ignores the hop back, and so is no rate of diffusion. Neighbours lie within 0.45 Å of the sum of the two covalent radii. Charges and volumes are Bader's, and are null where the program warned of unstable basins at or beside the guest, and for Be, whose charges proved erratic. Moments are Hirshfeld's, and in a host that is otherwise no magnet a small one on the cell alone may be an artefact. atoms_near lists those within 3.6 Å of the guest, by their x, y and z from it in Å. band is at the one k-point, and gives each image's distance of the guest from its start in Å, and its energy in eV. Of the other bands, an unfinished one was usually stopped as too high, so its top is no saddle, and one to no well ends under 0.05 eV below its top. band's_warnings are the program's own codes. estimated_change_at_a_relaxed_volume_eV comes from the pressures and the bulk modulus, and isn't included in any value.", "lab_check": "This missed its check. In 16 cases in Pd–Cu–Si and Fe–Ni–B glasses, changes between guests in the main method's mean activation over the host's own atom were set against those in measured activation energies of diffusion (as tabulated by Faupel et al., Rev. Mod. Phys., 2003). They were off by a mean of 0.92 eV, or 105% of their measured size, and 20 of the 45 over 0.3 eV had the right sign. No barrier, binding, substitution energy or vacancy's energy was checked by itself.", "known_errors": "Sites differ, and one guest's barriers in one host scatter by a median 60% of their mean. A missed path leaves a barrier too high. Twice as many bowed paths from another seed moved 48 barriers by a mean of 0.000 eV (0.0% of their mean size). Going from the one k-point to the mesh moved 1309 barriers of voids and vacancies by a mean of 0.05 eV (5% of their mean size), and a 3×3×3 mesh then moved 16 voids' barriers by a mean of 0.02 eV (1% of their mean size). VASP's r²SCAN, on the same structures, differed from 23 barriers by a mean of 0.005 eV (0.5% of their mean size). The test of a top's order left 13 voids' barriers unchanged, 12 of them in metallic glasses. Three more, in trial cells of nitrides, gave no comparison, as the repeat found a lower start. No larger cell was tried.", "the_host": {"cells": "3 periodic cells with no surface, chosen from four or five for a low energy and no strong Bragg peak, though so small a cell can be partly ordered or demixed. Learned potentials quenched them from the melt (NEP89, under 1 GPa, at about 2 and 8 K/ps). The learned PET-MAD-S 1.6 annealed each briefly and kept whichever of 490 or more local disturbances, swaps of unlike atoms among them, lowered it, and r²SCAN relaxed it to about zero stress. Such a glass can still settle further, and a deposited film can be more porous, less pure or crystalline.", "atoms_in_a_cell": {"Pd": 80, "Si": 20}, "in_r²SCAN_without_spin": {"density_g_cm3": 10.2, "one_cell's_rough_bulk_modulus_GPa": 170, "states_at_the_Fermi_level_per_eV_and_atom": 0.42, "mean_Bader_charges_e": {"Pd": -0.27, "Si": 1.08}}}, "over_the_hops": {"on_Pd_sites": {"substitution_energy_eV": {"count": 4, "mean": {"r²SCAN": -1.58, "PBEsol": -1.59, "RPBE": -1.54}, "r²SCAN's_range": [-2.35, -0.8], "r²SCAN's_standard_error": 0.39, "methods'_agreement_beyond_0.05_eV": {"on_each_member's_sign": {"agree": 4, "disagree": 0}, "on_each_pair's_order": {"agree": 6, "disagree": 0}}}, "binding_to_the_vacancy_eV": {"count": 1, "mean": {"r²SCAN": 0.65, "PBEsol": 0.69, "RPBE": 0.54}, "methods'_agreement_beyond_0.05_eV": {"on_each_member's_sign": {"agree": 1, "disagree": 0}}}, "barrier_eV": null, "activation_over_the_host's_own_atom_eV": null}}, "hops": [{"hop": 1, "cell": 1, "between_sites_of": "Pd", "no_barrier": "From both sites the guest relaxed to within 1 Å of one place, so it makes no hop between them.", "no_binding": "The guest's places with and without the vacancy are 2.3 Å apart, so the difference between two sites would count as binding.", "doubts": ["At the start, the guest lies over 1 Å from its place in the hop of the host's own atom."], "substitution_energy_eV": {"r²SCAN": -2.35, "PBEsol": -2.38, "RPBE": -2.25}, "barrier_of_the_host's_own_atom_eV": {"r²SCAN": 0.18, "PBEsol": 0.19, "RPBE": 0.17}, "vacancy's_formation_energy_with_no_guest_eV": {"PBEsol": 1.27, "RPBE": 0.98}, "in_r²SCAN": {"with_no_vacancy": {"distance_from_the_site_Å": 0.2, "neighbours": {"Pd": {"count": 13, "shortest_Å": 2.78, "mean_Å": 3.04}, "Si": {"count": 1, "shortest_Å": 3.07, "mean_Å": 3.07}}, "charge_e": 1.77, "volume_Å³": 13.6, "moment_μB": 0.0}, "at_the_start": {"neighbours": {"Pd": {"count": 12, "shortest_Å": 2.73, "mean_Å": 3.03}, "Si": {"count": 2, "shortest_Å": 3.09, "mean_Å": 3.14}}, "charge_e": 1.8, "volume_Å³": 14.1, "moment_μB": 0.0, "atoms_near": "Pd 0.44 2.53 0.91; Pd -0.41 -2.05 1.89; Pd 1.04 -2.59 -0.51; Pd 1.12 -0.35 -2.60; Pd -2.78 -0.85 -0.22; Pd 0.65 0.60 2.93; Pd -2.31 1.99 0.39; Pd 2.23 -1.21 1.74; Si -0.44 2.61 -1.61; Pd -2.05 0.95 -2.14; Si -1.46 -2.81 -0.33; Pd 1.90 2.18 -1.49; Pd -2.25 0.05 2.35; Pd -1.04 -2.13 -2.46"}}}, {"hop": 2, "cell": 1, "between_sites_of": "Pd", "no_barrier": "From both sites the guest relaxed to within 1 Å of one place, so it makes no hop between them.", "substitution_energy_eV": {"r²SCAN": -2.13, "PBEsol": -2.17, "RPBE": -2.07}, "binding_to_the_vacancy_eV": {"r²SCAN": 0.65, "PBEsol": 0.69, "RPBE": 0.54}, "barrier_of_the_host's_own_atom_eV": {"r²SCAN": 0.32, "PBEsol": 0.11, "RPBE": 0.32}, "vacancy's_formation_energy_with_no_guest_eV": {"r²SCAN": 1.43, "PBEsol": 1.51, "RPBE": 1.29}, "in_r²SCAN": {"with_no_vacancy": {"distance_from_the_site_Å": 0.1, "neighbours": {"Pd": {"count": 12, "shortest_Å": 2.75, "mean_Å": 2.95}, "Si": {"count": 2, "shortest_Å": 3.03, "mean_Å": 3.05}}, "charge_e": 1.74, "volume_Å³": 13.2, "moment_μB": 0.0}, "at_the_start": {"neighbours": {"Pd": {"count": 12, "shortest_Å": 2.7, "mean_Å": 3.07}, "Si": {"count": 4, "shortest_Å": 3.06, "mean_Å": 3.25}}, "charge_e": 1.82, "volume_Å³": 14.2, "moment_μB": 0.0, "atoms_near": "Pd 0.25 -2.12 1.66; Pd -1.32 2.20 -1.24; Pd 1.61 0.24 2.39; Pd -1.76 -2.40 -0.32; Pd -2.09 -0.27 -2.17; Si 0.05 0.85 -2.94; Pd 1.34 2.65 0.95; Pd 2.14 -0.36 -2.28; Pd 1.58 2.19 -1.67; Pd 2.61 -1.82 0.11; Pd 3.09 0.81 0.09; Si 0.75 -3.10 -0.55; Si -0.13 1.91 2.63; Pd -1.47 -0.23 2.92; Pd -0.03 -2.01 -2.61; Si -3.20 1.26 -0.08"}}}, {"hop": 3, "cell": 2, "between_sites_of": "Pd", "no_barrier": "The guest hardly rests at its start, as its path rises by under 0.05 eV, on the band or in the single points.", "no_binding": "The pair falls from its start with hardly any barrier, so that is no resting place.", "substitution_energy_eV": {"r²SCAN": -1.02, "PBEsol": -1.02, "RPBE": -1.02}, "barrier_of_the_host's_own_atom_eV": {"r²SCAN": 0.32, "PBEsol": 0.37, "RPBE": 0.31}, "vacancy's_formation_energy_with_no_guest_eV": {"r²SCAN": 1.72, "PBEsol": 1.92, "RPBE": 1.55}, "in_r²SCAN": {"with_no_vacancy": {"distance_from_the_site_Å": 0.1, "neighbours": {"Pd": {"count": 10, "shortest_Å": 2.68, "mean_Å": 2.84}, "Si": {"count": 3, "shortest_Å": 2.88, "mean_Å": 2.98}}, "charge_e": 1.71, "volume_Å³": 12.5, "moment_μB": 0.0}, "at_the_start": {"neighbours": {"Pd": {"count": 10, "shortest_Å": 2.64, "mean_Å": 2.93}, "Si": {"count": 4, "shortest_Å": 2.84, "mean_Å": 3.11}}, "charge_e": 1.73, "volume_Å³": 13.3, "moment_μB": 0.0, "atoms_near": "Pd 0.47 0.82 -2.46; Pd -2.11 -0.29 -1.64; Pd 2.19 -1.12 -1.18; Pd -0.11 -1.03 2.54; Pd -2.54 -0.56 1.14; Si 1.95 -1.78 1.08; Pd -1.84 2.30 0.04; Pd 0.61 2.65 1.18; Si -1.48 1.33 2.31; Pd 2.53 1.56 -0.70; Pd 2.26 0.46 2.05; Si 0.38 2.83 -1.18; Si -1.62 -2.73 1.33; Pd -0.20 -1.71 -3.12"}}}, {"hop": 4, "cell": 3, "between_sites_of": "Pd", "no_barrier": "From both sites the guest relaxed to within 1 Å of one place, so it makes no hop between them.", "no_binding": "The guest's places with and without the vacancy are 2.2 Å apart, so the difference between two sites would count as binding.", "doubts": ["At the start, the guest lies over 1 Å from its place in the hop of the host's own atom."], "substitution_energy_eV": {"r²SCAN": -0.8, "PBEsol": -0.77, "RPBE": -0.84}, "barrier_of_the_host's_own_atom_eV": {"r²SCAN": 0.45, "PBEsol": 0.36, "RPBE": 0.44}, "vacancy's_formation_energy_with_no_guest_eV": {"r²SCAN": 1.2, "PBEsol": 1.44, "RPBE": 1.07}, "in_r²SCAN": {"with_no_vacancy": {"distance_from_the_site_Å": 0.2, "neighbours": {"Pd": {"count": 11, "shortest_Å": 2.83, "mean_Å": 3.02}, "Si": {"count": 3, "shortest_Å": 2.93, "mean_Å": 2.98}}, "charge_e": 1.75, "volume_Å³": 13.4, "moment_μB": 0.0}, "at_the_start": {"neighbours": {"Pd": {"count": 11, "shortest_Å": 2.79, "mean_Å": 3.06}, "Si": {"count": 4, "shortest_Å": 3.01, "mean_Å": 3.15}}, "charge_e": 1.8, "volume_Å³": 13.8, "moment_μB": 0.0, "atoms_near": "Pd 2.68 0.21 -0.73; Pd -2.14 1.24 -1.42; Pd -2.38 -1.45 -0.68; Pd 0.49 -1.47 2.45; Pd 0.14 1.28 2.60; Pd 0.84 -1.77 -2.18; Pd -2.22 -0.30 1.92; Pd 0.51 1.41 -2.57; Si 2.17 1.57 1.37; Si -1.15 -0.61 -2.76; Si -1.33 -2.47 1.37; Pd 1.98 -2.45 0.19; Si -1.97 2.17 1.74"}}}], "run_times": ["r²SCAN relaxations and elastic bands in our DFT code, for a hop into a vacancy, 4 runs (99 atoms): 26 to 36 s each on one H200.", "searches for lower electronic states, and single points in r²SCAN, PBEsol and RPBE, in our DFT code, 4 runs (99 atoms): 2,471 to 2,570 s each on 16 vCPUs (AMD EPYC, Intel Xeon).", "a search for paths on the learned potential PET-MAD-S 1.6, 4 runs (99 atoms): 41 to 470 s each on 4 vCPUs (AMD EPYC, Intel Xeon).", "r²SCAN relaxations and elastic bands in our DFT code, for a hop into a vacancy, 4 runs (99 atoms): 16 to 44 s each on one H100.", "searches for lower electronic states, and single points in r²SCAN, PBEsol and RPBE, in our DFT code, 9 runs (99 to 100 atoms): 33 to 83 s each on one H100.", "r²SCAN relaxations in our DFT code, of a guest on the host's site, 4 runs (100 atoms): 177 to 267 s each on 8 vCPUs (AMD EPYC 9755, Intel Xeon 6975P-C).", "r²SCAN relaxation of an element's crystal in our DFT code, 2 runs (1 to 2 atoms): 9 to 22 s each on 8 vCPUs (AMD EPYC).", "PBEsol relaxation of an element's crystal in our DFT code, 2 runs (1 to 2 atoms): 9 to 14 s each on 8 vCPUs (AMD EPYC).", "RPBE relaxation of an element's crystal in our DFT code, 2 runs (1 to 2 atoms): 8 to 13 s each on 8 vCPUs (AMD EPYC).", "searches for lower electronic states, and single points in r²SCAN, PBEsol and RPBE, in our DFT code, 2 runs (100 atoms): 31 to 34 s each on one H200."]}